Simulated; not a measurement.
{"formula": "LuV2O6", "space_group": "P-1", "property": "electronic permittivity and Born charges", "method": {"name": "HSE06 perturbation theory, with the ions held, on the structure from r²SCAN+U (U = 1 eV on V), in its magnetic order", "program": "dft", "known_error": "In our tests of HSE06 on 15 magnetic insulators, beside four in which it gave no value or didn't finish, the electronic permittivity was typically 6% from the measured one, and no crystal's mean error was much over 10%, except in two compounds of Eu, whose values were 20 and 51% too high."}, "notes": ["The indices and the reflectance, at normal incidence, hold well below the gap and above the vibrations, and the polarisability is by Clausius and Mossotti's relation. A single permittivity is a mean over directions, and the single index and the reflectance follow from the mean electronic permittivity. The principal indices are listed lowest first, and the birefringence is their spread.", "Tensors have x along a and y in the plane of a and b, and a Born tensor is that of the atom at its site's listed position, with a row for each direction of the field. An element's sites are numbered in the structure's order.", "The structure's stability wasn't tested in HSE06.", "The remaining notes are on the crystal's structure and ground state.", "r²SCAN+U can choose the wrong magnetic order, or give one to a crystal that really has none.", "A U can give moments to a compound with one d electron that really has none, as it does the metal SrVO₃, and VO₂, whose ions really pair.", "With a U, an order of the d orbitals can distort a crystal far more than it really does."], "caution": "Some of these results are doubtful; see the notes after them.", "values": {"electronic_permittivity": 4.87, "refractive_index": 2.21, "principal_refractive_indices": [2.065, 2.27, 2.282], "birefringence": 0.217, "reflectance_below_the_gap": 0.142, "electronic_polarisability_Å3_per_formula_unit": 14.1, "electronic_permittivity_tensor": [[5.14, 0.23, -0.06], [0.23, 4.35, 0.15], [-0.06, 0.15, 5.13]], "born_charges_e": [{"site": "Lu", "mean": 4.26, "tensor": [[4.29, -0.68, -0.04], [0.58, 4.65, -0.24], [-0.18, 0.43, 3.83]]}, {"site": "V1", "mean": 5.4, "tensor": [[5.63, 0.92, -0.27], [0.31, 4.42, 0.61], [0.01, 0.91, 6.15]]}, {"site": "V2", "mean": 4.69, "tensor": [[5.63, 0.54, -0.14], [0.04, 3.51, 0.12], [-0.27, -0.76, 4.92]]}, {"site": "O1", "mean": -2.67, "tensor": [[-2.28, 0.08, -1.07], [0.15, -1.61, -0.61], [-1.14, -0.41, -4.12]]}, {"site": "O2", "mean": -2.51, "tensor": [[-1.97, 0.21, -0.86], [0.38, -1.62, -1.03], [-0.9, -1.18, -3.94]]}, {"site": "O3", "mean": -2.51, "tensor": [[-2.47, -1.36, 0.22], [-1.22, -2.66, 0.37], [0.22, 0.48, -2.4]]}, {"site": "O4", "mean": -2.13, "tensor": [[-1.64, -1.09, 0.25], [-1.25, -2.84, 0.84], [0.26, 0.66, -1.89]]}, {"site": "O5", "mean": -2.22, "tensor": [[-3.44, 0.86, 0.67], [0.49, -2.02, 0.05], [0.72, 0.07, -1.19]]}, {"site": "O6", "mean": -2.31, "tensor": [[-3.74, 0.53, 1.25], [0.53, -1.82, -0.11], [1.28, -0.21, -1.36]]}]}, "structure": {"cell": {"a": 5.083, "b": 6.584, "c": 7.247, "alpha": 74.67, "beta": 69.52, "gamma": 69.78}, "sites": [["Lu", "2i", 0.0266, 0.0337, 0.2197], ["V", "2i", 0.2476, 0.3572, 0.3547], ["V", "2i", 0.2823, 0.3794, 0.8333], ["O", "2i", 0.1415, 0.3836, 0.1238], ["O", "2i", 0.1774, 0.4487, 0.5865], ["O", "2i", 0.188, 0.1199, 0.8971], ["O", "2i", 0.1988, 0.1053, 0.4491], ["O", "2i", 0.3478, 0.7061, 0.2243], ["O", "2i", 0.381, 0.6923, 0.7439]], "relaxed_in": "r²SCAN+U (U = 1 eV on V)", "starting_structure": "a calculated one from the Alexandria database"}, "ground_state": {"method": "r²SCAN+U", "program": "dft", "energy_above_hull_meV_per_atom": 65, "magnetic_order": "antiferromagnetic", "kind_of_order_is_decided_in_this_method": false}, "notes_on_the_results": {"notes": ["Where the gap without exact exchange is narrow or closed, as it is here, HSE06's electronic permittivity can be far off.", "The remaining notes are on the crystal's structure and ground state.", "The crystal's relaxation began in space group C2/m with 9 atoms in the primitive cell, and didn't keep that symmetry.", "Against the structure on which the magnetic orders were first compared, the lowest one's relaxation strains the crystal by up to 1.5% and shifts atoms by up to 0.30 Å."]}, "run_times": {"this_property": ["HSE06 single point (36 atoms, 24 k-points, spin-polarised): 23 min on 16 vCPUs (AMD EPYC).", "HSE06 DFPT permittivity and Born charges with their ground state (36 atoms, 24 k-points, spin-polarised): 2.1 h on 32 vCPUs (AMD EPYC).", "Together these used 72 vCPU-hours."]}}